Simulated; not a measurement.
{"formula": "La2TiPd3Sn4", "space_group": "P-4m2", "property": "magnetic ground state among collinear orders", "method": {"name": "r²SCAN", "program": "dft", "known_error": "On metals with no moment on V to Ni or in an f shell in our tests, it told rightly whether a magnet has a net moment or is an antiferromagnet in 4 of 7, gave moments to 7 of 18 that have no magnetic order, and made weak magnets' moments several times too large. Its competing phases and elements may have used any of our builds. Put on one zero, their energies agreed within 0.13 meV per atom in nine of ten, but about one magnetic run in fifty ended in another state."}, "notes": ["The moments are spins alone, and a site's is that within a sphere whose radius is about 0.4 of its atom's shortest bond.", "The values with spin–orbit coupling rest on a further run, with no atom moved and the spins started along c. All the others leave it out."], "caution": "Some of these results are doubtful; see the notes after them.", "structure": {"cell": {"a": 4.472, "c": 11.55}, "sites": [["La", "2g", 0, 0.5, 0.2542], ["Ti", "1a", 0, 0, 0], ["Pd", "1b", 0.5, 0.5, 0], ["Pd", "2g", 0, 0.5, 0.6311], ["Sn", "1c", 0.5, 0.5, 0.5], ["Sn", "1d", 0, 0, 0.5], ["Sn", "2g", 0, 0.5, 0.8617]], "relaxed_in": "r²SCAN", "starting_structure": "a calculated one from the Alexandria database"}, "values": {"magnetic_order": "antiferromagnetic", "kind_of_order_is_decided_in_this_method": true, "net_moment_μB_per_formula_unit": 0.0, "site_moments_μB": {"Ti": [0.7, -0.7]}, "with_spin_orbit": {"sizes_of_spin_moments_μB": {"Ti": 0.74}}, "without_it_on_the_same_k_points": {"sizes_of_spin_moments_μB": {"Ti": 0.75}}, "list_of_orders": [{"order": "the ground state's order (spins opposed in all of the Ti–Ti pairs at 4.47 Å and none at 11.55 Å)", "energy_meV_per_magnetic_atom": -10.8}, {"order": "spins opposed in all of the Ti–Ti pairs at 4.47 Å and all at 11.55 Å", "energy_meV_per_magnetic_atom": -8.7}, {"order": "no moments", "energy_meV_per_magnetic_atom": 0}]}, "ground_state": {"method": "r²SCAN", "program": "dft", "energy_above_hull_meV_per_atom": 47}, "notes_on_the_results": {"notes": ["By their coarse meshes of k-points, the list's energies can be several meV off.", "Spins are opposed in all of the Ti–Ti pairs at 4.47 Å and in none at 6.32 Å. The spins form alternating (110) layers, 3.2 Å apart. Only some starts reach its moments, and DFT often gives such a metal moments that the real one lacks, so this one's may not be real.", "This is the lowest state found from nine collinear starts. The list's distances and energies, per Ti, are from rougher runs with fewer k-points, on the structure relaxed from parallel spins. With the full k-points, and relaxed only where that promised a gain, this state lies 10.5 meV per Ti below the state without moments. Relaxing this order promised next to no gain, so its structure is the one to which the parallel start relaxed."]}}